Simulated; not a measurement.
{"formula": "ZnZrN2", "space_group": "P3m1", "property": "effective masses", "method": {"name": "r²SCAN without spin–orbit coupling or phonons, as the bare bands' conductivity masses, averaged over each edge's carriers at 300 K", "program": "The DFT code and BoltzTraP2 26.3.1", "known_error": "In our tests against HSE06 with spin–orbit coupling, r²SCAN's mean masses were 8% off for the electrons of 12 semiconductors and 13% off for the holes of nine, which were mostly too light."}, "notes": ["A carrier's mass is the harmonic mean over directions.", "The distance to the next band is the least at one k-point, among the states within 0.1 eV of the edge.", "Coordinates of k are in the reciprocal axes of the conventional cell.", "The remaining notes are on the crystal's structure and ground state.", "The gap in r²SCAN is typically 20 to 30% too narrow, by our tests."], "caution": "Some of these results are doubtful; see the notes after them.", "structure": {"cell": {"a": 3.279, "c": 5.275}, "sites": [["Zn", "1a", 0, 0, 0], ["Zr", "1b", "1/3", "2/3", 0.448], ["N", "1a", 0, 0, 0.6332], ["N", "1c", "2/3", "1/3", 0.1899]], "relaxed_in": "r²SCAN", "starting_structure": "a calculated one from the Materials Project"}, "values": {"electron_mass_mₑ": 1.4, "electron_masses_by_direction_mₑ": {"in the ab plane": 0.97, "along c": 12}, "electron_density_of_states_mass_mₑ": 8.9, "effective_density_of_conduction_states_at_300_K_per_cm3": 6.7e+20, "conduction_bottom_at": "L", "distance_to_the_next_conduction_band_eV": 1.56, "hole_mass_mₑ": 0.61, "hole_masses_by_direction_mₑ": {"in the ab plane": 0.46, "along c": 1.6}, "hole_density_of_states_mass_mₑ": 1.2, "effective_density_of_valence_states_at_300_K_per_cm3": 3.4e+19, "valence_top_at": "Γ", "distance_to_the_next_valence_band_eV": 0.0}, "ground_state": {"method": "r²SCAN", "program": "dft", "energy_above_hull_meV_per_atom": 0, "magnetic_order": "none"}, "notes_on_the_results": {"notes": ["Two bands meet at the valence top.", "HSE06 puts the conduction bottom near k = (0.5, 0, 0.2), so the electrons' masses may differ from these."]}, "run_times": {"this_property": ["r²SCAN single point with band energies, 6 runs (4 atoms, 240 k-points): from 2 s (bands at 1 k-point) to 11 s (bands at 251 k-points) on 4 vCPUs, summing to 40 s.", "BoltzTraP2, band interpolation and Boltzmann transport (4 atoms, 4 bands, 646 irreducible k-points): 24 s on 4 vCPUs (AMD EPYC).", "Together these used 4.3 vCPU-minutes."]}}